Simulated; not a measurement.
{"formula": "Zr4PtGa", "space_group": "I422", "property": "relaxed structure and formation energy", "method": {"name": "r²SCAN", "program": "dft", "known_error": "On alloys and other crystals with few anions or none in our tests, it missed measured formation enthalpies by 0.05 eV per atom and volumes by 1.5% on average. Its competing phases and elements may have used any of our builds. Put on one zero, their energies agreed within 0.13 meV per atom in nine of ten, but about one magnetic run in fifty ended in another state."}, "notes": ["A learned potential took the relaxation's first steps, and DFT finished it. No distortion of lower symmetry was looked for, except any that an order of spins or orbitals brings, so the crystal may be unstable against one.", "The values with spin–orbit coupling rest on a further run, with no atom moved. All the others leave it out.", "The hull is built from a list of measured and predicted phases of these elements, in the same method. Most of those were relaxed by a learned potential and then loosely by DFT, which in a few left the potential's cell as it was.", "In our tests the cohesive energies of 22 transition metals missed by 0.4 eV per atom on average, and a compound carries its elements' errors in proportion.", "The states at the Fermi level are averaged over about 0.1 eV.", "The formation energy is relative to ω-Zr (lower in r²SCAN than its usual form), fcc Pt and α-Ga.", "Our list of phases has no other structure of this formula, so none was compared."], "values": {"formation_energy_eV_per_atom": -0.653, "energy_above_hull_meV_per_atom": 24, "cohesive_energy_eV_per_atom": 5.87, "band_gap_eV": 0.0, "states_at_fermi_level_per_eV_per_atom": 0.9, "unenhanced_sommerfeld_coefficient_mJ_per_K2_per_mol_of_atoms": 2.13, "density_g_per_cm3": 8.6, "volume_Å3_per_atom": 20.27, "magnetic_order": "none", "formation_energy_with_spin_orbit_eV_per_atom": -0.657, "band_gap_with_spin_orbit_eV": 0.0, "states_at_fermi_level_with_spin_orbit_per_eV_per_atom": 0.84, "dimensions_of_bonding": 3, "is_polar": false, "nearest_neighbours_Å": {"Pt–Ga": 2.71, "Zr–Pt": 2.87}, "neighbours": {"Zr": "2 Pt at 2.87 Å, 2 Ga at 2.87 Å and 11 Zr at 2.97 to 3.57 Å", "Pt": "2 Ga at 2.71 Å and 8 Zr at 2.87 Å", "Ga": "2 Pt at 2.71 Å and 8 Zr at 2.87 Å"}, "lowest_mixture_of_other_formulas": [{"formula": "Zr2Ga", "space_group": "I4/mcm", "share_of_atoms": 0.5, "formation_energy_eV_per_atom": -0.53, "structure_is_from": "the Materials Project"}, {"formula": "Zr2Pt", "space_group": "I4/mcm", "share_of_atoms": 0.5, "formation_energy_eV_per_atom": -0.825, "structure_is_by_analogy": true}], "energy_above_that_mixture_meV_per_atom": 24}, "structure": {"cell": {"a": 6.699, "c": 5.42}, "sites": [["Zr", "8j", 0.157, 0.657, 0.25], ["Pt", "2a", 0, 0, 0], ["Ga", "2b", 0, 0, 0.5]], "relaxed_in": "r²SCAN", "before_relaxation": {"source": "a calculated one from the Alexandria database", "space_group": "I422", "cell": {"a": 6.736, "c": 5.423}, "sites": [["Zr", "8j", 0.1568, 0.6568, 0.25], ["Pt", "2a", 0, 0, 0], ["Ga", "2b", 0, 0, 0.5]]}}, "notes_on_the_results": {"notes": ["The relaxed crystal is itself among the listed phases, one from Alexandria.", "No lower state came from starting with parallel or opposed spins."]}, "run_times": {"relaxation_and_ground_state": ["The learned potential PET-MAD, first guess at the structure, which DFT may not use (6 atoms): 16 s on 4 vCPUs (AMD EPYC).", "r²SCAN single point, 16 runs: from 10 s (6 atoms, 256 k-points, light settings) to 28 s (12 atoms, 128 k-points, spin-polarised, light settings) on 4 vCPUs (AMD EPYC), summing to 5.0 min.", "r²SCAN relaxation (6 atoms, 7×7×7 k-mesh, 5 steps): 17 s on 4 vCPUs (AMD EPYC).", "r²SCAN single point with band energies (6 atoms, 360 k-points, bands at 163 k-points): 21 s on 4 vCPUs (AMD EPYC).", "r²SCAN single point with density of states (6 atoms, 6×6×6 k-mesh, 12×12×12 k-mesh for the density of states): 17 s on 4 vCPUs (AMD EPYC).", "r²SCAN+SOC single point with density of states (6 atoms, 6×6×6 k-mesh, 12×12×12 k-mesh for the density of states): 18 s on 16 vCPUs (AMD EPYC).", "Together these used 30 vCPU-minutes."]}}